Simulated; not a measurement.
{"formula": "Na2BaMg(PO4)2", "space_group": "P-3", "property": "relaxed structure and formation energy", "method": {"name": "r²SCAN", "program": "dft", "known_error": "On oxides and halides in our tests, it missed measured formation enthalpies by 0.07 eV per atom and volumes by 1% on average. Its competing phases and elements may have used any of our builds. Put on one zero, their energies agreed within 0.13 meV per atom in nine of ten, but about one magnetic run in fifty ended in another state."}, "notes": ["A learned potential took the relaxation's first steps, and DFT finished it. No distortion of lower symmetry was looked for, except any that an order of spins or orbitals brings, so the crystal may be unstable against one.", "The hull is built from a list of measured and predicted phases of these elements, in the same method. Most of those were relaxed by a learned potential and then loosely by DFT, which in a few left the potential's cell as it was.", "A label such as O1 counts that element's sites, in the structure's order.", "The gap in r²SCAN is typically 20 to 30% too narrow, by our tests."], "caution": "Some of these results are doubtful; see the notes after them.", "structure": {"cell": {"a": 5.299, "c": 6.966}, "sites": [["Na", "2d", "1/3", "2/3", 0.3203], ["Ba", "1a", 0, 0, 0], ["Mg", "1b", 0, 0, 0.5], ["P", "2d", "1/3", "2/3", 0.7563], ["O", "2d", "1/3", "2/3", 0.9754], ["O", "6g", 0.1282, 0.3565, 0.678]], "relaxed_in": "r²SCAN", "before_relaxation": {"source": "a measured one from the Crystallography Open Database", "space_group": "P-3", "cell": {"a": 5.304, "c": 6.991}, "sites": [["Na", "2d", "1/3", "2/3", 0.3217], ["Ba", "1a", 0, 0, 0], ["Mg", "1b", 0, 0, 0.5], ["P", "2d", "1/3", "2/3", 0.7612], ["O", "2d", "1/3", "2/3", 0.972], ["O", "6g", 0.131, 0.354, 0.6761]]}}, "values": {"formation_energy_eV_per_atom": -2.809, "energy_above_hull_meV_per_atom": 0, "cohesive_energy_eV_per_atom": 5.34, "band_gap_eV": 6.06, "gap_is_direct": false, "least_direct_gap_eV": 6.33, "density_g_per_cm3": 3.9, "volume_Å3_per_atom": 12.1, "magnetic_order": "none", "dimensions_of_bonding": 3, "is_polar": false, "nearest_neighbours_Å": {"P–O": 1.53, "Mg–O": 2.07, "Na–O": 2.39, "Ba–O": 2.79}, "neighbours": {"Na": "10 O (4 at 2.39 to 2.40 and 6 at 2.88 to 2.92 Å)", "Ba": "12 O (6 at 2.79 and 6 at 3.06 Å)", "Mg": "6 O at 2.07 Å [MgO₆ octahedron]", "P": "4 O (1 at 1.53 and 3 at 1.55 Å)", "O1": "1 P at 1.53 Å, 1 Na at 2.40 Å and 3 Ba at 3.06 Å", "O2": "1 P at 1.55 Å, 1 Mg at 2.07 Å, 3 Na (1 at 2.39, 1 at 2.88 and 1 at 2.92 Å) and 1 Ba at 2.79 Å"}, "shortest_distances_of_other_pairs_Å": {"Na–P": 3.04, "Na–Mg": 3.31, "Ba–Mg": 3.48, "Na–Ba": 3.79, "Na–Na": 3.95}, "lowest_mixture_of_other_formulas": [{"formula": "NaBaPO4", "space_group": "P3m1", "share_of_atoms": 0.5, "formation_energy_eV_per_atom": -2.858, "structure_is_from": "the Materials Project"}, {"formula": "NaMgPO4", "space_group": "P2_12_12_1", "share_of_atoms": 0.5, "formation_energy_eV_per_atom": -2.704, "structure_is_from": "the Materials Project"}], "energy_above_that_mixture_meV_per_atom": -28}, "measured": ["Measured at an unlisted temperature: a = 5.304 Å and c = 6.991 Å (Yonesaki and Matsuda, Journal of Solid State Chemistry 184, 3247, 2011; COD 1548211). The relaxed volume is 0.6% smaller. In the measured cell, the relaxed fractional coordinates put every atom within 0.04 Å of its measured place.", "Measured: volume 12.17 Å³/atom (diffraction)."], "notes_on_the_results": {"notes": ["Through its 10 O, Na shares faces with 3 Na, 3 Ba, 3 Mg and 1 P, edges with 3 P, and corners with 6 Na, 3 Ba and 1 P. Through its 12 O, Ba shares faces with 6 Na and 2 Mg, edges with 6 Ba and 6 P, and corners with 6 Na. Through its 6 O, Mg shares faces with 6 Na and 2 Ba, and corners with 6 P. Through its 4 O, P shares a face with 1 Na, edges with 3 Na and 3 Ba, and corners with 1 Na and 3 Mg.", "The formation energy is relative to bcc Na, bcc Ba, hcp Mg, black P (measured enthalpies usually start from red P or else from white P, which lies higher) and O₂ molecules.", "Another structure of this formula, one from the Materials Project in space group P-3m1, lies 5 meV per atom above the crystal, which counts as a tie, and has nearly the same volume.", "The relaxed crystal is itself among the listed phases, one from the Materials Project, and the Materials Project or the COD lists a sample in its space group.", "No moments survive from a start with parallel spins.", "The band gap is indirect, from a point near k = (0.66, −0.33, 0.04) to Γ. The least direct gap lies at a point near k = (0, 0, 0.06). Here k is in the reciprocal axes of the conventional cell."]}, "run_times": {"relaxation_and_ground_state": ["r²SCAN single point, 2 runs (14 atoms): 14 s (294 k-points) and 15 s (72 k-points, spin-polarised) on 4 vCPUs (AMD EPYC).", "r²SCAN relaxation (14 atoms, 72 k-points, 6 steps): 19 s on 4 vCPUs (AMD EPYC).", "r²SCAN single point with band energies, 3 runs (14 atoms, 72 k-points): from 9 s (bands at 29 k-points) to 19 s (bands at 69 k-points) on 4 vCPUs (AMD EPYC), summing to 43 s.", "Together these used 6.1 vCPU-minutes."]}}